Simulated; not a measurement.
{"formula": "Sc6InGa", "space_group": "P4/mmm", "property": "relaxed structure and formation energy", "method": {"name": "r²SCAN", "program": "dft", "known_error": "On alloys and other crystals with few anions or none in our tests, it missed measured formation enthalpies by 0.05 eV per atom and volumes by 1.5% on average. Its competing phases and elements may have used any of our builds. Put on one zero, their energies agreed within 0.13 meV per atom in nine of ten, but about one magnetic run in fifty ended in another state."}, "notes": ["A learned potential took the relaxation's first steps, and DFT finished it. No distortion of lower symmetry was looked for, except any that an order of spins or orbitals brings, so the crystal may be unstable against one.", "The hull is built from a list of measured and predicted phases of these elements, in the same method. Most of those were relaxed by a learned potential and then loosely by DFT, which in a few left the potential's cell as it was.", "In our tests the cohesive energies of 22 transition metals missed by 0.4 eV per atom on average, and a compound carries its elements' errors in proportion.", "The states at the Fermi level are averaged over about 0.1 eV.", "A label such as Sc1 counts that element's sites, in the structure's order.", "The formation energy is relative to hcp Sc (ferromagnetic in r²SCAN, unlike the real metal; the moments lower that metal by about 40 meV per Sc atom), tetragonal In and α-Ga.", "Our list of phases has no other structure of this formula, so none was compared.", "r²SCAN can give a metal moments that are too large, or that the real one lacks, and can choose the wrong order."], "values": {"formation_energy_eV_per_atom": -0.356, "energy_above_hull_meV_per_atom": 39, "cohesive_energy_eV_per_atom": 4.03, "band_gap_eV": 0.0, "states_at_fermi_level_per_eV_per_atom": 0.63, "unenhanced_sommerfeld_coefficient_mJ_per_K2_per_mol_of_atoms": 1.49, "density_g_per_cm3": 4.26, "volume_Å3_per_atom": 22.15, "magnetic_order": "ferromagnetic", "kind_of_order_is_decided_in_this_method": true, "net_moment_μB_per_formula_unit": 3.81, "dimensions_of_bonding": 3, "is_polar": false, "nearest_neighbours_Å": {"Sc–Ga": 3.11, "Sc–Sc": 3.11, "Sc–In": 3.15}, "neighbours": {"Sc1": "4 In at 3.15 Å and 8 Sc at 3.20 Å [cuboctahedron]", "Sc2": "8 Sc at 3.11 Å and 4 Ga at 3.15 Å [cuboctahedron]", "Sc3": "8 Sc (2 at 3.11, 4 at 3.15 and 2 at 3.20 Å), 2 Ga at 3.11 Å and 2 In at 3.20 Å [cuboctahedron]", "In": "12 Sc (4 at 3.15 and 8 at 3.20 Å) [cuboctahedron]", "Ga": "12 Sc (8 at 3.11 and 4 at 3.15 Å) [cuboctahedron]"}, "lowest_mixture_of_other_formulas": [{"formula": "Sc3In", "space_group": "P6_3/mmc", "share_of_atoms": 0.5, "formation_energy_eV_per_atom": -0.382, "structure_is_from": "the Materials Project"}, {"formula": "Sc2Ga", "space_group": "P6_3/mmc", "share_of_atoms": 0.375, "formation_energy_eV_per_atom": -0.543, "structure_is_by_analogy": true}, {"formula": "Sc", "share_of_atoms": 0.125}], "energy_above_that_mixture_meV_per_atom": 39}, "structure": {"cell": {"a": 4.459, "c": 8.911}, "sites": [["Sc", "1a", 0, 0, 0], ["Sc", "1b", 0, 0, 0.5], ["Sc", "4i", 0, 0.5, 0.2574], ["In", "1c", 0.5, 0.5, 0], ["Ga", "1d", 0.5, 0.5, 0.5]], "relaxed_in": "r²SCAN", "before_relaxation": {"source": "a calculated one from the Alexandria database", "space_group": "P4/mmm", "cell": {"a": 4.459, "c": 8.896}, "sites": [["Sc", "1a", 0, 0, 0], ["Sc", "1b", 0, 0, 0.5], ["Sc", "4i", 0, 0.5, 0.2586], ["In", "1c", 0.5, 0.5, 0], ["Ga", "1d", 0.5, 0.5, 0.5]]}}, "run_times": {"relaxation_and_ground_state": ["The learned potential PET-MAD, first guess at the structure, which DFT may not use (8 atoms): 12 s on 4 vCPUs (AMD EPYC).", "r²SCAN single point, 15 runs (8 atoms): from 9 s (294 k-points, light settings) to 41 s (512 k-points, spin-polarised) on 4 vCPUs, summing to 5.3 min.", "r²SCAN single point, 8 runs (16 atoms, spin-polarised): from 15 s (150 k-points, light settings) to 40 s (147 k-points, light settings) on 16 vCPUs (AMD EPYC), summing to 3.2 min.", "r²SCAN relaxation, 5 runs (spin-polarised): from 11 s (8 atoms, 216 k-points, 4 steps) to 38 s (8 atoms, 512 k-points, 5 steps) on 16 vCPUs (AMD EPYC), summing to 2.1 min.", "r²SCAN single point with band energies (8 atoms, 512 k-points, bands at 126 k-points, spin-polarised): 18 s on 16 vCPUs (AMD EPYC).", "Together these used 1.9 vCPU-hours."]}}